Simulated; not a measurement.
{"formula": "RbCaBr3", "space_group": "Pnma", "property": "electric field gradients and quadrupole couplings", "method": {"name": "r²SCAN+rVV10", "program": "dft", "known_error": "In our tests on 74 crystals, 83 quadrupole couplings of various elements lay typically 10% from the measured ones, and within 25% four times in five, though small ones can be far off."}, "notes": ["The gradients are for atoms at rest. Vzz is the tensor's principal value of largest size. A coupling is the size of eQVzz/h, for the isotope's tabulated quadrupole moment Q (Stone, IAEA, INDC(NDS)-0833, 2021). A site's number counts its element's sites in the structure's order.", "The remaining notes are on the crystal's structure and ground state.", "The gap of a halide in r²SCAN+rVV10 is typically 25 to 35% too narrow, by our tests."], "structure": {"cell": {"a": 8.028, "b": 11.119, "c": 7.648}, "sites": [["Rb", "4c", 0.0708, 0.25, 0.477], ["Ca", "4a", 0, 0, 0], ["Br", "4c", 0.4865, 0.25, 0.5843], ["Br", "8d", 0.1984, 0.5424, 0.6938]], "relaxed_in": "r²SCAN+rVV10", "starting_structure": "a calculated one from the Materials Cloud three-dimensional crystals database, as copied in the data set Massive Atomic Diversity"}, "values": {"sites": {"Rb": {"Vzz_1e21_V_per_m2": -1.27, "asymmetry": 0.58, "isotope": "87Rb", "quadrupole_coupling_size_MHz": 4.11, "highest_NQR_line_MHz": 2.17}, "Ca": {"Vzz_1e21_V_per_m2": 0.27, "asymmetry": 0.53, "isotope": "43Ca", "quadrupole_coupling_size_MHz": 0.265, "highest_NQR_line_MHz": 0.055}, "Br1": {"Vzz_1e21_V_per_m2": 8.46, "asymmetry": 0.31, "Vzz_axis": "along b", "isotope": "79Br", "quadrupole_coupling_size_MHz": 63.2, "highest_NQR_line_MHz": 32.1}, "Br2": {"Vzz_1e21_V_per_m2": 8.36, "asymmetry": 0.2, "Vzz_axis": "towards a neighbouring Ca", "isotope": "79Br", "quadrupole_coupling_size_MHz": 62.4, "highest_NQR_line_MHz": 31.4}}}, "ground_state": {"method": "r²SCAN+rVV10", "program": "dft", "energy_above_hull_meV_per_atom": 6, "magnetic_order": "none"}, "notes_on_the_results": {"notes": ["By Löwdin's projections, Br1's p orbital along the axis of Vzz holds 1.80 electrons, and the two across it 1.90 each on average; Br2's p orbital along the axis of Vzz holds 1.81 electrons, and the two across it 1.90 each on average. These counts move charge from anions to cations, so they compare only between sites with like neighbours, and to about 0.03 electron. In our tests an imbalance of under 0.2 electron followed the gradient poorly.", "The remaining notes are on the crystal's structure and ground state.", "The crystal lies 6 meV per atom above another structure of this formula, one built by analogy with a form of KCaBr₃, in space group Cmcm."]}, "run_times": {"this_property": ["r²SCAN+rVV10 single point with electric field gradients (20 atoms, 72 k-points): 15 s on 16 vCPUs (AMD EPYC).", "r²SCAN+rVV10 single point (20 atoms, 72 k-points): 23 s on 16 vCPUs (AMD EPYC).", "Together these used 10 vCPU-minutes."]}}